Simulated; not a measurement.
{"formula": "TaFe2", "space_group": "P6_3/mmc", "property": "dilute substitutional solute", "of": {"solute": "In"}, "method": {"name": "r²SCAN supercell, relaxed in a fixed cell and corrected for its strain", "program": "dft", "known_error": "In pure non-magnetic metals, plain r²SCAN missed 22 measured heats of solution by 0.13 eV on average and up to 0.5, 32 changes of volume by 0.6 Å³ and up to 3.8, with transition metals' the worst, and 18 bindings with a vacancy by 0.07 eV and up to 0.2, and all three heats at saturation were 0.3 to 0.7 eV too high; no compound was checked; no magnet was checked in this functional."}, "notes": ["One atom of In took the place of one of Ta or Fe in a ferromagnetic supercell of 48 atoms that repeats every 9.3 Å, and the atoms were relaxed in the fixed cell. Each of three unlike sites was calculated.", "An element's sites are numbered in the order in which the structure lists them.", "The values leave out spin–orbit coupling.", "The remaining notes are on the crystal's structure and ground state.", "r²SCAN can give a metal moments that are too large, or that the real one lacks, and can choose the wrong order."], "structure": {"cell": {"a": 4.863, "c": 7.907}, "sites": [["Ta", "4f", "1/3", "2/3", 0.0578], ["Fe", "2a", 0, 0, 0], ["Fe", "6h", 0.8307, 0.6614, 0.25]], "relaxed_in": "r²SCAN", "starting_structure": "a calculated one from the Materials Project"}, "values": {"replaces": "Ta", "heat_of_solution_from_its_element_eV": 0.21, "chemical_potential_of_the_replaced_atom_for_that_heat_from_its_element_eV": -0.25, "heat_of_solution_at_saturation_eV": 0.21, "change_of_volume_Å3_per_solute_atom": 0.8}, "ground_state": {"method": "r²SCAN", "program": "dft", "energy_above_hull_meV_per_atom": 0, "magnetic_order": "ferromagnetic"}, "notes_on_the_results": {"notes": ["Its heat of solution on Ta is 0.21 eV, counted from tetragonal In (space group I4/mmm). That is for the growth of the host that favours the solute most, with a chemical potential, counted from the element at 0 K, of −0.25 eV for Ta, in equilibrium with elemental Fe. The heat would be 1.19 eV on Fe1 and 1.35 eV on Fe2, in the growth that favours each. So those differences needn't be site preferences. The In prefers the site of Ta to that of Fe1 by 1.03 eV where the host is grown poorest in Ta, and the site of Ta to that of Fe1 by 0.87 eV where it is poorest in Fe. None of the compounds of In that were calculated would form first in that growth, so the heat at saturation is the same. The higher the heat at saturation, the less dissolves.", "With the In on Ta, relaxing moves the nearest atoms: 12 Fe by 0.01 Å outwards; 4 Ta by under 0.01 Å. The In ends 0.05 Å off the site, and as nearest neighbours has 12 Fe at 2.86 Å and 4 Ta at 2.98 Å. By the cell's stress and the host's bulk modulus, each atom of In would swell the crystal by 0.8 Å³, or 6% of a mean atom's volume. The In has next to no moment. It changes the crystal's net moment by −1.37 μB.", "On Fe1 the In would change the volume by +7.9 Å³, and has 6 Fe at 2.54 Å and 6 Ta at 2.90 Å. On Fe2 it would change the volume by +9.1 Å³, and has 6 Fe at 2.50 to 2.57 Å and 6 Ta at 2.89 to 2.93 Å.", "No site between the atoms was calculated. Each cell was relaxed again after the In had been pushed 0.3 Å off its place, so that no symmetry could hold it. That gained no more than 0.02 eV. A lower form may still have been missed. Zero-point motion and the entropy of vibrations are left out."]}, "run_times": {"this_property": ["Choice of a supercell: 2 s on 16 vCPUs (Intel Xeon).", "r²SCAN single point (12 atoms, 960 k-points, spin-polarised): 3.5 min on 16 vCPUs (Intel Xeon).", "r²SCAN single point, 5 runs (spin-polarised): from 2.0 min (12 atoms, 960 k-points) to 9.9 min (48 atoms, 240 k-points) on 16 vCPUs, summing to 22 min.", "r²SCAN relaxation in a fixed cell, 9 runs (48 atoms, 3×3×3 k-mesh, spin-polarised): from 52 s to 2.4 min (both of those: 5 steps) on 16 vCPUs, summing to 14 min.", "Together these used 11 vCPU-hours.", "Its runs, timed or not, include those on the perfect crystal, but not any shared ones behind its elements' energies and its competing phases."]}}